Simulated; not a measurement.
{"subject": "InP with Hf on 3.12% of the In sites (6.1×10²⁰ cm⁻³)", "series": ["Dopants on 3.12% of the In sites of InP (6.1×10²⁰ cm⁻³)", "Hf on In in InP"], "host": {"name": "InP", "space_group": "F-43m", "conventional_vectors_ang": {"a": [5.886, 0.0, 0.0], "b": [0.0, 5.886, 0.0], "c": [0.0, 0.0, 5.886]}, "about": "Its lattice was relaxed beforehand in our DFT code, with r²SCAN+rVV10.", "conduction_edge_at": "Γ", "valence_edge_at": "Γ"}, "cell": {"about": "One neutral dopant in a periodic cell with the undoped lattice, so the dopants form an ordered array, all of them substitutional, with no pairs, clusters or compensating defects. It doesn't show whether so much can be dissolved, or how much of it would be active in a real sample. In particular, one neutral dopant can't form a negative DX centre by taking another's electron.", "formula": "In31P32Hf", "nearest_dopants_apart_ang": 11.8, "vectors_ang": [[11.771, 0.0, 0.0], [0.0, 11.771, 0.0], [0.0, 0.0, 11.771]]}, "structure": {"method": "r²SCAN in VASP 6.6.1 (our patched build), on a k-mesh of 3×3×3, through Γ, with our own optimiser. PBEsol first relaxed 6 starts with no symmetry in a cell of 64 atoms: the dopant on its site, with its neighbours moved out or in, with a bond broken in either of two ways, and shaken. r²SCAN then relaxed the lowest few there, each with the symmetry that it nearly had, and the best once more with no symmetry and a bond stretched. A form with less symmetry is taken only if it's lower by about 0.03 eV. In r²SCAN, a dopant whose valence differs from the replaced atom's began with a moment, and unless one is given lost it, or was lower without it. A hybrid's own relaxation, which wasn't run, might trap a carrier that this leaves free.", "site": "In site, beside 4 P", "point_group": "-43m", "keeps_the_site's_symmetry": true, "dopant's_move_ang": 0.0, "bonds_ang": ["P 2.507", "P 2.507", "P 2.507", "P 2.507"], "moment_bohr_magnetons": 0.93, "the_replaced_atom's_bonds_ang": ["P 2.549", "P 2.549", "P 2.549", "P 2.549"], "atoms_near_the_dopant_ang": ["Hf 0.000 0.000 0.000", "P 1.448 1.448 1.448", "P 1.448 -1.448 -1.448", "P -1.448 1.448 -1.448", "P -1.448 -1.448 1.448", "In -0.002 2.947 2.947", "In 0.002 2.947 -2.947", "In 0.002 -2.947 2.947", "In -0.002 -2.947 -2.947", "In 2.947 -0.002 2.947", "In 2.947 0.002 -2.947", "In 2.947 2.947 -0.002", "In 2.947 -2.947 0.002", "In -2.947 0.002 2.947", "In -2.947 -0.002 -2.947", "In -2.947 2.947 0.002", "In -2.947 -2.947 -0.002"]}, "lattice_strain": {"method": "r²SCAN in VASP 6.6.1 (our patched build): the doped cell's stress, less the undoped cell's and corrected for the plane waves' cutoff and the forces left on its atoms, over the host's stiffness. This is the strain that would free the cell, to first order, averaged over the dopant's orientations. It includes the free carriers' own effect. The bands below are at the undoped lattice, and the gap's further change is the undoped host's under this strain, in r²SCAN.", "known_error": "Against measured lattices, for 17 dopants in Si, Ge, diamond, GaAs, GaSb and two oxides, the median error in the strain over the dopants' density was 0.25 Å³, or 9%, with every sign right, which passed our check. In those oxides, Nb's in SrTiO₃ was 1% too large, and Sn's in In₂O₃ 37% too small. It has no layered host. ", "mean_linear_strain_percent": 0.038, "linear_strain_over_the_dopants'_density_ang3": 0.62, "gap's_further_change_eV": -0.007}, "bands": {"method": "Each method is a self-consistent run in VASP 6.6.1 (our patched build) on the structure above, with a Gaussian smearing of 0.08 eV and no spin–orbit coupling. Our own script unfolds its orbitals by projecting them on the host's Bloch states. A doped cell's band edge is where most of the weight of the host's edge state has gone, so the dopant's own states may lie in the gap beyond it. Where the dopant splits degenerate states, an edge or valley is the mean of those that fold onto one k-point of the cell. Changes are from the same cell with no dopant, and an edge's own shift is against the mean potential at the cores of the host's atoms beyond the dopant's neighbours. A share on an atom is that of the weight within all the atoms' spheres. Carriers count as free where over half of their orbital (or 35%, if that gives a whole number of them) lies on the host's few states nearest the edge, or nearly all on its nearest dozen, and the edge itself holds some. Two filled orbitals that share one such state evenly count as one. The plane waves reach 330 eV, with the PAW files Hf_pv, In_d_GW and P_GW. The undoped host's Fermi surface for that many carriers comes from fine k-meshes of its primitive cell, in the same method, at 0 K, and gives the rigid bands' values. The unfolded band's shift and slope at 4 pairs of k-points then give the values with the dopant, and those with the same carriers in a uniform background in its place. Those points lie away from the array's Bragg planes, on HSE06's surface for the nearest of 0.5, 1, 2 or 3 carriers in the cell. An ordered array also slows an orbital just by mixing in the host's states that it folds nearby, as a random alloy wouldn't. So the slope is divided by that which the same mixture of up to 14 of the nearest would have in the rigid bands. The Fermi level and the edges keep the array's repulsion between those states, except among nearly level ones, whose mean is taken. The optical mass is ne²/ε₀ωp², with ωp unscreened, so a measured plasma edge lies lower by about √ε∞. It has no enhancement by phonons. None of these functionals has the carriers' dynamical screening, which narrows a real doped crystal's gap, and only the hybrid has part of their exchange. The absorption edge is the lowest vertical transition that the carriers don't block, whether or not it's allowed, with no excitons or band tails. The band that holds no carriers is taken to shift as its edge does. Levels are from the doped cell's valence edge, and their ranges are over the k-points that were run. The dopant's own are the states with over a quarter of their weight on it, within the energies that were looked at.", "known_error": "The masses missed our check against measured plasma energies: for 10 pairs of host and dopant, HSE06's median error was 32%, and the meta-GGAs' 19 to 34%. In HSE06, Mo in In₂O₃ got no mass, and counts as a miss. P in Ge was within 1%, Sn in In₂O₃ about 10% too light, C in GaAs 45% too heavy, and Nb in SrTiO₃ 65% too light. Two labs' masses for Al in ZnO themselves differ by a factor of 1.8. The rise of the absorption edge, or of the Fermi level over the valence edge, missed our check: for 10 donors in oxides and GaN, HSE06's was always above the measured one, by a median of 0.24 eV, or 82%, and the meta-GGAs' by 0.23 to 0.29 eV. It had the right order in 39 of the 41 pairs of one lab's samples that differ by over 0.05 eV. The gap's narrowing by carriers missed our check: for Si in β-Ga₂O₃ and Zn in GaAs, HSE06 gave only about 12% of that inferred from measurements, and the meta-GGAs about 5%. Which of a dopant's carriers are bound, and its own levels, weren't checked against measurements, and one dopant in a cell can't be a mixture of charge states. Mo on 6.25% of In₂O₃'s In sites has no free electrons here in HSE06, though measured Mo-doped films have 2 to 5×10²⁰ cm⁻³. In our tests on F in ZnO and Al in Si, a cutoff of 620 eV with finer grids moved the meta-GGAs' change of gap, Fermi level and mass by at most 1%. For Al in 54 atoms of Si, a finer k-mesh moved HSE06's by 3%, 1% and under 1%. The array's shape matters. For 147 dopants in two shapes of cell, scaled to one concentration, r²SCAN's change of gap differed by a median of 0.012 eV (28% of it), and for one in ten by over 0.04 eV, or more than its own size. Between two shapes of cell, for 120 donors and acceptors in r²SCAN, the dopant's effect on the Fermi level differed by a median of 0.006 eV (2% of its depth), and for one in ten by over 0.04 eV (9%). Its effect on the mass differed by under 4% of the mass for nine in ten. ", "r²SCAN, a meta-GGA": {"k_mesh": "6×6×6, shifted off Γ", "spin": "It was started with a moment, and the array's moments are all parallel. An edge's level is the two spins' mean.", "outcome": "States that aren't host-like lie at the Fermi level and pin it, so each dopant gives about 0.12 free electrons to the host's conduction band, or 7.4×10¹⁹ cm⁻³. That is our estimate of what the band holds once it has one Fermi level with those states, whose own levels are held fixed. The run's coarse k-mesh counts 0.11. It's more sensitive still to the dopant's bonds, which are r²SCAN's in every method. ", "moment_bohr_magnetons": {"cell": 0.9, "in_the_dopant's_sphere": 0.37, "in_its_neighbours'": -0.02}, "gap_change_eV": 0.148, "conduction_edge": {"shift_eV": 0.046, "weight_kept_percent": 97, "on_the_dopant_percent": 0.3, "minority_spin_over_majority_eV": 0.01}, "valence_edge": {"shift_eV": -0.102, "weight_kept_percent": 92, "on_the_dopant_percent": 2.0, "minority_spin_over_majority_eV": 0.008}, "free_electrons": {"with_the_dopant": {"fermi_level_above_the_conduction_edge_eV": 0.476, "fermi_level_above_the_valence_edge_eV": 1.7, "absorption_edge's_rise_eV": 0.645}, "undoped_with_rigid_bands": {"fermi_level_above_the_conduction_edge_eV": 0.513, "absorption_edge's_rise_eV": 0.539, "optical_mass_in_electron_masses": 0.18, "unscreened_plasma_energy_eV": 0.751, "states_at_the_fermi_level_per_eV_cm3": 3.1e+20}, "rigid_bands'_change_with_spin_orbit_coupling": {"fermi_level's_depth_eV": -0.001, "optical_mass_percent": 0}}, "conduction_band_at_the_level_that_0.5_electrons_for_each_dopant_would_reach": {"slope_over_the_undoped_band's": 0.81, "at_each_pair_of_k_points": [0.75, 0.74, 0.79, 0.87], "with_only_the_seven_nearest_put_down_to_the_array": 0.8, "with_the_array's_own_slowing": 0.76, "weight_kept_percent": 81, "on_the_dopant_percent": 7.0, "mostly_in_its_shell": "d", "on_the_replaced_atom_when_undoped_percent": 1.9}, "dopant's_own_levels": [{"shell": "d", "lies": "in the conduction band", "spin": "majority", "mean_eV": 1.72, "range_eV": [1.63, 1.84], "filled_percent": 43, "on_the_dopant_percent": 53}, {"shell": "d", "lies": "in the conduction band", "spin": "minority", "mean_eV": 2.17, "range_eV": [2.0, 2.6], "filled_percent": 0, "on_the_dopant_percent": 38}], "energies_looked_at_eV": [-1.2, 3.1], "notes": ["The sampled k-points lie too far beyond this Fermi surface to give a mass with the dopant."]}, "TASK, a meta-GGA made for band gaps": {"k_mesh": "6×6×6, shifted off Γ", "spin": "It was started with a moment, and the array's moments are all parallel. An edge's level is the two spins' mean.", "outcome": "It gives no free carriers to the host's bands. The Fermi level lies in a partly filled band of the dopant's own making.", "moment_bohr_magnetons": {"cell": 1.0, "in_the_dopant's_sphere": 0.53, "in_its_neighbours'": -0.09}, "gap_change_eV": 0.142, "conduction_edge": {"shift_eV": 0.045, "weight_kept_percent": 96, "on_the_dopant_percent": 0.2, "minority_spin_over_majority_eV": 0.018}, "valence_edge": {"shift_eV": -0.097, "weight_kept_percent": 93, "on_the_dopant_percent": 1.8, "minority_spin_over_majority_eV": 0.012}, "impurity_bands_in_the_gap": [{"spin": "majority", "mean_eV": 1.89, "range_eV": [1.85, 1.93], "filled_percent": 69, "on_the_dopant_percent": 58, "on_its_neighbours_percent": 6, "can_hold_electrons": 1}], "dopant's_own_levels": [{"shell": "d", "lies": "in the gap", "spin": "majority", "mean_eV": 1.93, "range_eV": [1.86, 2.03], "filled_percent": 50, "on_the_dopant_percent": 58}, {"shell": "d", "lies": "in the conduction band", "spin": "minority", "mean_eV": 2.71, "range_eV": [2.62, 2.86], "filled_percent": 0, "on_the_dopant_percent": 38}, {"shell": "d", "lies": "in the conduction band", "spin": "majority", "mean_eV": 2.9, "range_eV": [2.73, 2.99], "filled_percent": 0, "on_the_dopant_percent": 30}], "energies_looked_at_eV": [-1.1, 3.6]}, "LAK, a meta-GGA made for gaps and bonding": {"k_mesh": "6×6×6, shifted off Γ", "spin": "It was started with a moment, and the array's moments are all parallel. An edge's level is the two spins' mean.", "outcome": "States that aren't host-like lie at the Fermi level and pin it, so each dopant gives about 0.03 free electrons to the host's conduction band, or 1.8×10¹⁹ cm⁻³. That is our estimate of what the band holds once it has one Fermi level with those states, whose own levels are held fixed. The run's coarse k-mesh counts 0.07. It's more sensitive still to the dopant's bonds, which are r²SCAN's in every method. ", "moment_bohr_magnetons": {"cell": 0.94, "in_the_dopant's_sphere": 0.41, "in_its_neighbours'": -0.04}, "gap_change_eV": 0.137, "conduction_edge": {"shift_eV": 0.043, "weight_kept_percent": 97, "on_the_dopant_percent": 0.3, "minority_spin_over_majority_eV": 0.009}, "valence_edge": {"shift_eV": -0.094, "weight_kept_percent": 93, "on_the_dopant_percent": 1.8, "minority_spin_over_majority_eV": 0.007}, "free_electrons": {"with_the_dopant": {"fermi_level_above_the_conduction_edge_eV": 0.203, "fermi_level_above_the_valence_edge_eV": 1.938, "absorption_edge's_rise_eV": 0.347}, "undoped_with_rigid_bands": {"fermi_level_above_the_conduction_edge_eV": 0.203, "absorption_edge's_rise_eV": 0.214, "optical_mass_in_electron_masses": 0.141, "unscreened_plasma_energy_eV": 0.424, "states_at_the_fermi_level_per_eV_cm3": 1.6e+20}}, "dopant's_own_levels": [{"shell": "d", "lies": "in the conduction band", "spin": "majority", "mean_eV": 1.97, "range_eV": [1.88, 2.07], "filled_percent": 46, "on_the_dopant_percent": 57}, {"shell": "d", "lies": "in the conduction band", "spin": "minority", "mean_eV": 2.54, "range_eV": [2.36, 2.87], "filled_percent": 0, "on_the_dopant_percent": 39}, {"shell": "d", "lies": "in the conduction band", "spin": "majority", "mean_eV": 2.65, "range_eV": [2.37, 2.77], "filled_percent": 0, "on_the_dopant_percent": 31}], "energies_looked_at_eV": [-1.1, 3.4], "notes": ["We couldn't follow the unfolded band at the sampled k-points, where the dopant mixes strongly with it or another band crosses it, so it's given no mass, and its Fermi level takes the host's band as rigid beyond the edge."]}, "no_result": {"HSE06": "It wasn't run in this cell."}, "agreement": "The methods disagree on the number of free carriers. At the undoped lattice the gap widens in r²SCAN, TASK and LAK."}, "run_times": ["PBEsol relaxation of a doped cell in VASP, 6 runs (64 atoms): 258 to 785 s each on 16 vCPUs (AMD EPYC, Intel Xeon).", "r²SCAN relaxation of a doped cell in VASP, 3 runs (64 atoms): 626 to 3,796 s each on 32 vCPUs (AMD EPYC, Intel Xeon).", "r²SCAN stress of the doped cell in VASP (64 atoms): 1,722 s on 32 vCPUs (AMD EPYC).", "r²SCAN stress of the undoped cell in VASP (64 atoms): 1,333 s on 32 vCPUs (AMD EPYC).", "r²SCAN bands of the doped cell in VASP (64 atoms): 1,284 s on 32 vCPUs (AMD EPYC).", "r²SCAN bands of the undoped cell in VASP (64 atoms): 1,195 s on 32 vCPUs (AMD EPYC).", "TASK bands of the doped cell in VASP (64 atoms): 2,202 s on 32 vCPUs (AMD EPYC).", "TASK bands of the undoped cell in VASP (64 atoms): 1,050 s on 32 vCPUs (AMD EPYC).", "LAK bands of the doped cell in VASP (64 atoms): 2,097 s on 32 vCPUs (AMD EPYC).", "LAK bands of the undoped cell in VASP (64 atoms): 1,338 s on 32 vCPUs (AMD EPYC)."]}